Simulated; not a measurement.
{"property": "capture of carriers at a defect's level", "host": "monoclinic HfO₂", "formula": "HfO2", "space_group": "P2_1/c", "defect": "Ca on a site of Hf next to S on a site of O", "symbol": "Ca_Hf–S_O", "level": "(+1/0)", "lies_on": "site 2 of O's 2 kinds (3 Hf at a mean 2.08 Å in the crystal)", "method": "Every value is calculated by DFT, and not measured, in our plane-wave PAW DFT code. Each is under its method's name: the screened hybrid HSE06; DD-r²SCAN, which is r²SCAN with a share of 1/ε∞ = 0.22 of unscreened exact exchange; the middle-range hybrid HISS; or plain r²SCAN, whose gap is too narrow. The cell has 144 sites, on r²SCAN's lattice, with one mean-value k-point and smooth cutoffs centred on 510 eV (HSE06 and HISS) and 540 eV (DD-r²SCAN and r²SCAN). Each charge's start came from a search of many sites, shapes and spins in r²SCAN and HSE06, on an earlier build. HSE06 relaxed those starts. To find two states that a downhill path joins, one charge's structure is then given the other charge and relaxed. Each method relaxed both states at those spins, and followed each along the line through the minima, with closed shells kept unpolarised. Lower electronic states were searched for at both minima's structures, and not at the other points. The points take a looser SCF tolerance than the default, which moved a test's energy by under 0.2 meV. Where the carrier leaves its orbital on the defect, the difference of the two curves is extended as a straight line. Levels have Kumagai and Oba's correction (Phys. Rev. B 89, 195205), and count from that method's own band edges. The ions beyond the cell are added, as a second vibration that a point charge displaces, to the relaxation energies, Huang–Rhys factors, light, barriers and cross-sections. Cross-sections follow Alkauskas, Yan and Van de Walle (Phys. Rev. B 90, 075202), on each method's anharmonic curves. All take HSE06's electron–phonon coupling with the bands within 26 meV of the edge, uncorrected for the cell's charge, and a point charge's Sommerfeld factor at HSE06's harmonic mean mass. That analysis is by our own code. There is no spin–orbit coupling, dispersion term, vibrational entropy or narrowing of the gap by vibrations.", "lab_check": {"result": "This kind missed most of the marks that were set before it was compared with measurements. Only its levels passed. The figures are HSE06's, mostly for Si, Ge and GaN, and no gate oxide or silicon nitride was checked.", "levels": "Passed in HSE06 and DD-r²SCAN, and missed in the other two. 55 of 57 were found, and missed by 0.13 eV on average (10% of the gap), and by up to 0.67. DD-r²SCAN's missed by 0.13, HISS's by 0.18 and r²SCAN's by 0.28. Differences within a host missed by 0.14 eV, which is 90% of their mean size, though those over 0.2 eV had the right sign in 93% of pairs. The only three in oxides (Ga₂O₃ and ZnO) were all about 0.4 eV too shallow (34 to 71% of their depth). HSE06's gaps of GaN and AlN are 8% too narrow, and the other hybrids' 5 to 16% too wide. Oxides' gaps may be further off.", "relaxation_energies": "Missed. 20 were too large by 0.17 eV on average (53% of the measured mean), as an offset and not a factor, and the other hybrids' were larger still. In GaN about 0.07 eV of that comes from how the measured ones are defined. Changes within a host were good to 28%, and those over 0.1 eV had the right sign in 96% of pairs. Ten phonon energies were 37% too low, largely as they leave out the ions beyond the cell.", "light": "Missed. All 16 energies were too low, by 0.45 eV on average (17%; DD-r²SCAN's missed by 12% and HISS's by 11%) and by up to 1.3 in ZnO, though changes over 0.2 eV within a host all had the right sign. Ten widths in GaN were within 11% on average, but their order was unreliable.", "cross_sections": "Missed badly. 30 of 44 got a value. The 16 that release under three times their relaxation energy were off by a median factor of 10, and by up to 10⁵. The other 14 were off by a median factor of about 6,000, and by up to 10¹⁰ or more, nearly all too low, as were all 7 at attractive centres.", "barriers": "Missed. The cross-sections' own had a value for only 11, which missed by 0.02 eV on average, or as much as their size. Of the 16 classical barriers on the curves, 8 were under 0.1 eV, and the rest were 0.12 to 2.3 eV. So a high barrier or a small cross-section here doesn't show that the real capture is slow."}, "known_error": "A random sample, of 69 levels of 25 defects, was repeated in HSE06 in a cell about twice as large, at one k-point. In gaps over 2 eV the levels moved by 0.3% of the gap on average, the relaxation energies by 1.5% of their mean and the barriers by 5% of theirs. In narrower gaps those were 1.3%, 7% and 27%, the last mostly in a few cases. Cross-sections typically moved under twofold, but at worst by over 10⁵ (in Ge). By the later, fuller set of those repeats, about one in nine distances between the minima, and one in seven Huang–Rhys factors, moved by 10% or more. Searching 26 crossings in all coordinates changed their barriers by about 20% of their mean, and lowered 5 by over 0.1 eV. In a small cell, VASP's HSE06 repeated 172 sums of the two relaxation energies to 0.3% of their mean in the wider gaps, and to 0.5% in the narrower. In one more it ended in another electronic state, and was 55% higher. A barrier that rests on an extended curve is rough. Searching 61 defects again, with three times the random moves, found a lower state at 7 of their 183 stable charges (4%).", "definitions": "Q is the mass-weighted distance along the straight line from the higher charge's minimum (x = 0) to the lower's (x = 1). A charge's relaxation energy is its energy at the other's structure above its own minimum. Its phonon energy is from the cell's curvature along Q about that minimum, and its Huang–Rhys factor counts the phonons in its relaxation. A barrier on the curves is the least classical energy at which the two states meet, with the carrier at its band's edge. Tunnelling or a crossing off the line can make a real activation energy far lower, and a repulsive centre's field adds to it. Marcus's is (released − λ)²/4λ, for the mean relaxation energy λ, where the two are within twofold. A capture is inverted if it releases more than the final charge's relaxation energy. Light's energies are vertical ones, between the level and that band's edge. They're given where they lie in the gap and both charges keep the carrier on the defect, and don't show that it glows. A width is at half height, for a Gaussian. It takes one vibration along the line for all those in the cell, and so is narrower than they would give wherever soft and stiff ones both take part. A cross-section is for direct capture by many phonons alone, into one final structure, and is the coefficient over √(3kT/m), with the density-of-states mass. It leaves out capture through excited or hydrogen-like states, other vibrations, Auger capture and light, so a real one can be far larger. The carrier is taken to be in its band, though many oxides trap holes by themselves. A host's atom between the sites, with an empty site beside it, has sometimes just swung aside by about 1 Å, with its bonds whole. A small v is a vacancy.", "notes_with_values_in_HSE06_unless_they_name_another_method": ["In this host HSE06 traps a hole with no defect, about 0.11 eV from its band's edge. So a defect binds one only by as much as its level is deeper than that.", "Some of these results are doubtful; see the notes after them."], "band_gap_eV": {"HSE06": 5.72, "DD-r²SCAN": 6.58, "HISS": 6.58, "r²SCAN": 4.59}, "level_above_valence_band_eV": {"HSE06": 1.63, "DD-r²SCAN": 2.05, "HISS": 2.08, "r²SCAN": 0.95}, "distance_between_the_minima_u½Å": {"HSE06": 2.98, "DD-r²SCAN": 3.06, "HISS": 3.04, "r²SCAN": 2.83}, "longest_move_of_an_atom_Å": {"HSE06": 0.28, "DD-r²SCAN": 0.29, "HISS": 0.3, "r²SCAN": 0.26}, "part_of_each_relaxation_energy_from_ions_beyond_the_cell_eV": 0.28, "states": [{"charge": 1, "net_spin_μB": 1, "structure_in_HSE06": "One S lies between the sites, with 2 O at 1.64 to 2.09 Å, 2 Hf at 2.50 to 2.60 Å and 1 Ca at 2.68 Å. One Ca lies on a 7-fold site of Hf, with 6 O at 2.15 to 2.42 Å and 1 S at 2.68 Å. A 3-fold site of O is empty, 1.47 Å from the S and 2.25 Å from the Ca. Those two atoms are 2.68 Å apart.", "relaxation_energy_eV": {"HSE06": 1.07, "DD-r²SCAN": 1.12, "HISS": 1.18, "r²SCAN": 0.92}, "phonon_energy_meV": {"HSE06": 29, "DD-r²SCAN": 29, "HISS": 30, "r²SCAN": 28}, "Huang_Rhys_factor": {"HSE06": 31.0, "DD-r²SCAN": 32.0, "HISS": 33.0, "r²SCAN": 26.0}}, {"charge": 0, "net_spin_μB": 0, "structure_in_HSE06": "One S lies between the sites, with 1 O at 1.68 Å, 2 Hf at 2.47 to 2.56 Å and 1 Ca at 2.55 Å. One Ca lies on a 7-fold site of Hf, with 6 O at 2.15 to 2.44 Å and 1 S at 2.55 Å. A 3-fold site of O is empty, 1.38 Å from the S and 2.28 Å from the Ca. Those two atoms are 2.55 Å apart.", "relaxation_energy_eV": {"HSE06": 1.29, "DD-r²SCAN": 1.37, "HISS": 1.43, "r²SCAN": 1.15}, "phonon_energy_meV": {"HSE06": 30, "DD-r²SCAN": 30, "HISS": 31, "r²SCAN": 29}, "Huang_Rhys_factor": {"HSE06": 37.0, "DD-r²SCAN": 40.0, "HISS": 40.0, "r²SCAN": 33.0}}], "electron_capture": {"reaction": "Ca_Hf–S_O(+1) + e⁻ → Ca_Hf–S_O(0)", "centre": "attractive", "energy_released_eV": {"HSE06": 4.09, "DD-r²SCAN": 4.53, "HISS": 4.5, "r²SCAN": 3.63}, "Marcus's_barrier_eV": {"HSE06": 1.79, "DD-r²SCAN": 2.16, "HISS": 1.94, "r²SCAN": 1.63}, "emitted_light_eV": {"HSE06": 2.8, "DD-r²SCAN": 3.16, "HISS": 3.06, "r²SCAN": 2.48}, "its_width_at_0_K_eV": {"HSE06": 0.57, "DD-r²SCAN": 0.59, "HISS": 0.6, "r²SCAN": 0.54}, "absorbed_light_that_frees_the_carrier_eV": {"HSE06": 5.17, "DD-r²SCAN": 5.66, "HISS": 5.68, "r²SCAN": 4.55}, "doubts_on_the_cross_section": "In HSE06 the capture releases over three times its relaxation energy, where one vibration gives far too little, and other routes usually take over. An attractive centre often captures much faster through its hydrogen-like states.", "direct_multiphonon_cross_section_at_300_K_cm²": {"HSE06": "under 1e-24", "DD-r²SCAN": "under 1e-24", "HISS": "under 1e-24", "r²SCAN": "under 1e-24"}, "in_HSE06": {"coupling_eV_per_u½Å": 0.028, "coupling_taken_at": "Ca_Hf–S_O(0)", "Sommerfeld_factor_at_300_K": 10.0}}, "hole_capture": {"reaction": "Ca_Hf–S_O(0) + h⁺ → Ca_Hf–S_O(+1)", "centre": "neutral", "energy_released_eV": {"HSE06": 1.63, "DD-r²SCAN": 2.05, "HISS": 2.08, "r²SCAN": 0.95}, "barrier_rests_on_an_extended_curve_in": "DD-r²SCAN", "barrier_on_the_curves_eV": {"HSE06": 0.09, "r²SCAN": 0.0}, "Marcus's_barrier_eV": {"HSE06": 0.04, "DD-r²SCAN": 0.13, "HISS": 0.11, "r²SCAN": 0.0}, "emitted_light_eV": {"HSE06": 0.55, "DD-r²SCAN": 0.92, "HISS": 0.9}, "its_width_at_0_K_eV": {"DD-r²SCAN": 0.48, "HISS": 0.5}, "absorbed_light_that_frees_the_carrier_eV": {"HSE06": 2.92, "DD-r²SCAN": 3.42, "HISS": 3.51, "r²SCAN": 2.1}, "direct_multiphonon_cross_section_at_300_K_cm²": {"HSE06": 1.1e-17, "DD-r²SCAN": 2.9e-19, "HISS": 5.3e-19, "r²SCAN": 9.9e-17}, "its_range_among_the_hybrids_in_decades": 1.6, "in_HSE06": {"coupling_eV_per_u½Å": 0.0017, "coupling_taken_at": "Ca_Hf–S_O(+1)", "Sommerfeld_factor_at_300_K": 1.0, "coefficient_at_300_K_cm³_per_s": 7.4e-11, "cross_section_cm²": {"150 K": 9.5e-18, "450 K": 1.4e-17}, "its_activation_energy_near_300_K_eV": 0.01}}, "agreement_between_methods": {"the_level_lies": {"in the gap's lower half": "HSE06, DD-r²SCAN, HISS and r²SCAN"}, "the_lower_barrier_on_the_curves_is": {"the hole's": "HSE06, DD-r²SCAN, HISS and r²SCAN"}, "the_electron's_capture_is": {"inverted": "HSE06, DD-r²SCAN, HISS and r²SCAN"}, "the_hole's_capture_is": {"inverted": "HSE06, DD-r²SCAN, HISS and r²SCAN"}, "range_of_λ_among_the_hybrids_as_percent_of_its_mean": 10}, "atoms_in_HSE06": {"orbital_that_takes_the_carrier": "By Löwdin's projections at x = 0.5 and one k-point, which can make like atoms differ, it has 47% on S1 (mostly p), 19% on O2 (mostly p) and 11% on O1 (mostly p), and 2% on the half of the atoms that is furthest from the defect.", "bonds_and_near_distances_that_change_most_Å_from_+1_to_0": ["S1–O2 2.09 → 2.51", "Hf6–S1 3.402 → 3.536", "S1–Ca1 2.677 → 2.548", "Hf5–S1 3.396 → 3.311", "Hf4–O2 2.152 → 2.067", "Hf4–S1 3.380 → 3.464", "Hf2–O10 2.100 → 2.169"], "columns": "atom | place at x = 0, in Å from the defect's middle | move to x = 1, in Å | moments at x = 0 and 1, in μB | Bader charges likewise", "nearest_atoms": ["S1 | 0.33 -0.97 0.68 | -0.04 0.15 -0.04 | 0.42 0.00 | 0.35 -0.10", "Ca1 | -0.79 1.36 -0.01 | -0.02 0.02 -0.01 | 0.03 0.00 | 1.57 1.56", "O1 | 0.27 0.23 1.79 | -0.07 0.13 0.04 | 0.14 0.00 | -1.28 -1.27", "O2 | 1.01 -2.92 0.29 | 0.13 -0.23 -0.09 | 0.23 0.00 | -1.21 -1.34", "O3 | -1.48 2.75 -1.50 | -0.01 0.02 -0.01 | 0.00 0.00 | -1.40 -1.40", "O4 | 1.21 2.17 0.33 | 0.00 0.02 -0.01 | 0.00 0.00 | -1.36 -1.36", "O5 | -1.91 2.78 1.28 | -0.01 0.02 0.00 | 0.00 0.00 | -1.40 -1.40", "Hf1 | -0.35 -1.10 -2.68 | -0.01 0.02 0.02 | 0.01 0.00 | 2.74 2.73", "O6 | -1.75 0.01 -1.65 | -0.05 0.02 -0.02 | 0.01 0.00 | -1.41 -1.41", "Hf2 | 2.52 -1.49 -0.42 | -0.08 -0.04 0.06 | 0.02 0.00 | 2.68 2.67", "O7 | -2.36 -0.06 1.16 | -0.04 0.00 -0.01 | 0.00 0.00 | -1.41 -1.40", "O8 | 1.45 -2.02 -2.15 | -0.01 0.01 -0.01 | 0.01 0.00 | -1.38 -1.38", "Hf3 | -1.28 -1.13 2.71 | 0.05 0.01 -0.04 | 0.01 0.00 | 2.74 2.73", "O9 | 0.51 -2.21 2.98 | 0.01 -0.01 0.01 | 0.03 0.00 | -1.34 -1.35", "O10 | 3.29 0.06 -1.60 | -0.01 -0.01 0.02 | 0.00 0.00 | -1.40 -1.41", "Hf4 | -0.77 -4.10 0.05 | 0.08 0.01 -0.01 | 0.01 0.00 | 2.77 2.77", "Hf5 | 1.90 1.64 2.19 | -0.02 0.00 0.00 | 0.01 0.00 | 2.75 2.75", "Hf6 | 1.75 -3.64 2.24 | -0.01 0.00 -0.04 | 0.01 0.00 | 2.77 2.76"]}, "curves_in_HSE06": {"columns": "x | Q in u½Å | the cell's energy in eV above its own minimum, of Ca_Hf–S_O(+1) | of Ca_Hf–S_O(0). Brackets mark a point that the curve leaves out, as one charge's electrons are changing their state there or before it, and a dash one that wasn't obtained.", "points": ["-1.42 | -4.24 | 2.703 | 6.542", "-1.12 | -3.35 | 1.463 | 4.822", "-0.78 | -2.33 | 0.634 | 3.320", "-0.40 | -1.21 | 0.157 | 2.034", "0.00 | 0.00 | 0.000 | 1.010", "0.25 | 0.75 | 0.054 | 0.560", "0.50 | 1.49 | 0.210 | 0.245", "0.75 | 2.24 | 0.459 | 0.060", "1.00 | 2.98 | 0.790 | 0.000", "1.38 | 4.11 | 1.431 | 0.133", "1.81 | 5.39 | (2.236) | 0.591", "2.26 | 6.73 | – | 1.394", "2.73 | 8.14 | – | 2.598"]}, "host_crystal": {"primitive_cell_Å": ["5.1136 0.0000 -0.0068", "0.0000 5.1816 0.0000", "-0.8647 0.0000 5.2237"], "supercell_matrix": [[-1, 2, -1], [1, 2, 1], [2, -1, -1]], "nearest_image_Å": 12.4, "means_over_directions_in_r²SCAN": {"optical_permittivity": 4.55, "static_permittivity": 17.6, "mean_longitudinal_optical_phonon_meV": 83}, "masses_of_one_band_and_valley_in_HSE06": {"electron": {"density_of_states": 1.6, "harmonic_mean": 1.3}, "hole": {"density_of_states": 3.1, "harmonic_mean": 2.7}}}, "notes_on_the_results": {"notes_with_values_in_HSE06_unless_they_name_another_method": ["In Ca_Hf–S_O(+1), S has left its site.", "Ca_Hf–S_O(+1) is never the lowest charge (a negative U), by at least 0.41 eV: +2 and 0 are equal at 1.97 eV from the valence band's edge.", "This Ca_Hf–S_O(0) lies 0.07 eV above the lowest that was found at that charge, and so is metastable. The level between the two charges' lowest states is at 1.55 eV from the valence band's edge.", "In Ca_Hf–S_O(0), S has left its site."]}, "run_times": ["HSE06 relaxation and search for lower electronic states in our DFT code, 4 runs (144 atoms): 33 to 42 s each on one H100.", "HSE06 in our DFT code: both charges' relaxations, the points of both curves, and the searches for lower electronic states (144 atoms): 231 s on one H100.", "HSE06 relaxation of the perfect supercell, and band edges in the primitive cell, in our DFT code (144 atoms): 19 s on one H200.", "HSE06 electron–phonon couplings with the band edges in our DFT code (144 atoms): 166 s on one H100.", "DD-r²SCAN in our DFT code: both charges' relaxations, the points of both curves, and the searches for lower electronic states (144 atoms): 274 s on one H100.", "DD-r²SCAN relaxation of the perfect supercell, and band edges in the primitive cell, in our DFT code (144 atoms): 17 s on one H200.", "HISS in our DFT code: both charges' relaxations, the points of both curves, and the searches for lower electronic states (144 atoms): 425 s on one H100.", "HISS relaxation of the perfect supercell, and band edges in the primitive cell, in our DFT code (144 atoms): 49 s on one H200.", "r²SCAN in our DFT code: both charges' relaxations, the points of both curves, and the searches for lower electronic states (144 atoms): 1,171 s on 32 vCPUs (AMD EPYC 9755).", "r²SCAN relaxation of the perfect supercell, and band edges in the primitive cell, in our DFT code (144 atoms): 20 s on 32 vCPUs (AMD EPYC)."]}